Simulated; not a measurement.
{"material": "amorphous La₄₄Ta₃₁Al₂₅ oxide", "nominal_atomic_percent": {"Al": 8.9, "La": 15.66, "O": 64.41, "Ta": 11.03}, "how_its_cells_were_made": "The learned potential PET-MAD-S 1.6 cooled 6 melts of about 101 atoms (starting temperature 4100 to 4500 K) at 90 to 99 K/ps, with its pressure corrected to DFT's, to 45% of their starting temperature, and then to 300 K in a few ps. VASP, in r²SCAN+rVV10 without spin, then relaxed each glass's atoms and volume at 0 K. Springs kept the hot anions from pairing. So fast a quench leaves more disorder than a real glass has, and the composition may really crystallise or unmix.", "cell": "Number 2 of 6. One cell's values scatter about the glass's.", "atoms_in_the_cell": {"Al": 9, "La": 16, "O": 65, "Ta": 11}, "structure": {"method": "A learned potential's quench, last relaxed in r²SCAN+rVV10 by our DFT code.", "cubic_cell_side_angstrom": 11.165, "positions_angstrom": {"Al": [[10.51, 9.48, 9.73], [6.59, 1.45, 10.26], [7.53, 1.64, 7.52], [11.02, 0.03, 3.83], [4.71, 1.91, 6.12], [3.0, 11.0, 6.58], [2.23, 2.21, 4.36], [6.32, 10.12, 9.05], [4.78, 8.38, 6.78]], "La": [[6.17, 4.65, 7.03], [11.13, 6.43, 9.41], [2.88, 9.14, 3.46], [0.43, 1.39, 1.12], [8.33, 10.16, 1.29], [4.64, 1.07, 1.46], [8.07, 2.04, 3.72], [2.97, 9.76, 9.86], [5.89, 6.92, 4.03], [2.68, 5.38, 6.03], [8.51, 5.88, 1.78], [7.5, 7.26, 9.1], [0.07, 1.17, 8.74], [2.45, 5.47, 1.8], [1.04, 8.6, 6.65], [3.6, 2.15, 9.13]], "O": [[2.56, 1.08, 11.05], [4.09, 5.24, 3.52], [6.62, 9.12, 10.54], [1.49, 3.85, 4.58], [10.11, 5.03, 5.48], [4.79, 6.66, 6.29], [5.29, 5.75, 9.17], [4.31, 7.42, 2.18], [6.97, 0.71, 0.62], [5.72, 2.23, 7.57], [10.49, 10.85, 10.81], [0.48, 9.75, 3.0], [2.29, 0.33, 8.19], [10.21, 2.6, 4.79], [4.43, 10.95, 3.49], [1.79, 5.64, 10.64], [10.22, 10.79, 5.33], [7.5, 0.43, 5.9], [4.01, 7.63, 10.42], [3.32, 4.33, 8.41], [7.66, 10.97, 8.3], [8.54, 8.77, 6.33], [2.23, 7.39, 4.95], [2.25, 6.72, 8.15], [1.55, 7.62, 2.0], [5.94, 8.75, 8.03], [9.22, 3.85, 2.73], [6.0, 2.92, 2.3], [6.56, 4.63, 4.4], [3.47, 2.54, 3.12], [1.14, 1.15, 3.5], [10.62, 7.97, 4.77], [10.96, 5.9, 3.0], [7.38, 4.79, 9.26], [7.98, 3.15, 6.51], [1.99, 10.26, 5.34], [5.37, 9.01, 5.15], [8.29, 6.78, 4.07], [3.36, 9.26, 7.37], [6.74, 8.42, 2.03], [0.73, 3.59, 2.04], [7.18, 10.92, 3.36], [7.76, 6.36, 6.83], [5.73, 1.79, 4.65], [0.94, 8.76, 9.54], [4.39, 3.67, 5.7], [10.5, 7.01, 7.24], [2.93, 1.6, 5.88], [9.42, 8.16, 9.93], [6.48, 6.37, 0.38], [5.4, 2.75, 10.56], [4.27, 9.82, 0.87], [4.79, 0.1, 6.37], [9.8, 0.59, 2.61], [10.37, 10.16, 8.06], [9.67, 8.06, 1.75], [10.43, 2.6, 10.53], [7.86, 2.2, 9.3], [0.49, 2.94, 7.27], [9.47, 1.44, 7.29], [7.62, 3.91, 0.38], [4.13, 4.9, 0.11], [9.75, 4.32, 8.39], [5.3, 0.28, 9.62], [9.66, 5.37, 10.91]], "Ta": [[9.96, 3.36, 6.6], [9.22, 6.87, 5.76], [10.92, 4.07, 3.58], [5.32, 8.23, 0.79], [3.31, 5.93, 9.53], [8.98, 10.52, 6.7], [5.99, 4.68, 10.72], [5.06, 3.63, 3.76], [8.98, 3.77, 10.09], [11.08, 7.9, 2.91], [5.86, 10.86, 4.69]]}}, "density": {"method": "The volume that VASP's r²SCAN+rVV10 gave after the learned potential's quench.", "known_error": "It was 4% from the measured density (root mean square) in 45 oxide glasses and dense films.", "g_per_cm3": 6.56}, "thermal_conductivity": {"method": "Calculated by the harmonic theory of Allen and Feldman, in r²SCAN+rVV10 without spin, by our plane-wave PAW DFT code. That relaxed the cell's atoms again at its volume, to 0.003 eV/Å, and found its force constants by perturbation theory, at 500 eV and Γ. They were interpolated to 4×4×4 wavevectors, with the long-ranged forces of the Born charges. A mode's diffusivity sums its couplings to the others by the heat flux, and we gave that sum's delta function a Gaussian's standard deviation of 1.1 meV, which is four spacings of the lower half of the modes. The modes have Bose–Einstein statistics, and the structure is frozen at every temperature. Anharmonicity, the long free paths of sound waves, any electrons' heat and a film's interfaces are left out.", "known_error": "It usually reads low, and it failed its check on films. For about 55 bulk oxide glasses at room temperature, it gave a median 0.8 of the measured value, and 0.65 to 1.1 for eight in ten. About a quarter of those were measured as diffusivities, which we multiplied by our own heat capacities. For 19 oxide and nitride films the median was 0.8 too, but that range was 0.5 to 1.6, and it predicted the changes between one laboratory's films no better than assuming none. In–Zn and In–Ga–Zn oxides read 0.45 to 0.75, and no oxide of Hf or Zr could be checked. Other temperatures are nearly unchecked, and the cold values can be much lower still, as Si₃N₄'s was at 100 K.", "at_300_k_w_per_m_k": 0.736, "along_x_y_and_z_at_300_k_w_per_m_k": [0.73, 0.8, 0.678], "by_temperature_w_per_m_k": {"100 K": 0.377, "150 K": 0.514, "200 K": 0.614, "250 K": 0.685, "300 K": 0.736, "400 K": 0.8, "500 K": 0.836, "600 K": 0.857}}, "dielectric_response": {"method": "Perturbation theory in r²SCAN+rVV10 by our DFT code, on a shifted 2×2×2 mesh, with the ions' part from the harmonic modes at Γ. One soft mode can dominate that part in a cell.", "known_error": "These weren't themselves checked against measurements. In 356 oxide cells both constants were a median 2% above those of a method in VASP, whose static constant erred by about 25% against measured oxides. That one was 1.6 to 1.8 times too high for five of nine films with much La or Zr, and only 0.4 to 0.6 of the four highest measured constants, those of Nb₂O₅, SrTa₂O₆, LaLuO₃ and a bismuth borate.", "electronic_dielectric_constant": 4.06, "static_dielectric_constant": 21.4, "mean_born_charges_e": {"Al": 2.9, "La": 4.22, "O": -2.42, "Ta": 5.79}}, "run_times": ["r²SCAN+rVV10 relaxation, perturbation theory with a field and Allen–Feldman sums in our DFT code (101 atoms): 563 s on 16 vCPUs (AMD EPYC)."]}